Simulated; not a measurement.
{"series": "AlI* → Al* + I* on NiAl(110)", "what_changes": "the layer that covers the face", "about": "These values are gathered from the members' own records, and the series may have further members that aren't given here. A pair of members is compared in the methods that have both. The methods disagree on it if two put it in opposite orders, each by more than any stated margin, and it's otherwise too close to tell if one is within that margin. Signs are counted likewise. A percentage is null where the mean size is within the margin. Agreement between methods doesn't show that they're right.", "quantities": [{"quantity": "the top above the free molecule, in eV", "methods_and_checks": ["Plane-wave PAW DFT. rev-vdW-DF2 made the structures and vibrations, from starts that learned potentials proposed, and r²SCAN+rVV10, optB88-vdW and RPBE are single points on those structures. optB88-vdW is close kin to rev-vdW-DF2, so their agreement shows little. RPBE has no dispersion, so it binds large fragments too weakly, to the slab and to each other. A star marks what is adsorbed. Energies are electronic, with no zero-point energy unless they say so. PET-MAD ran with D3 dispersion. A covered cell keeps its whole layer, and no barrier to getting through that is counted. Against 15 barriers of small molecules on Ru, Rh, Ir and NiAl, derived from measurements (three are those of functionals that match molecular beams, one of them RPBE), the mean absolute error was 0.41 eV (46% of the mean size) in rev-vdW-DF2, 0.50 (55%) in r²SCAN+rVV10, 0.35 (39%) in optB88-vdW and 0.16 (18%) in RPBE. On average rev-vdW-DF2 put the 7 from the gas 0.56 eV (77%) too low, the 5 splittings on the surface 0.29 eV (31%) too low and the 3 recombinations 0.28 eV (22%) too high. In rev-vdW-DF2, 29 differences between them of over 0.2 eV (0.87 on average) were 58% off, and 86% had the right sign. So rev-vdW-DF2 missed our pass mark (0.2 eV and 25%, with differences under 50% off and 85% right in sign). RPBE met it. Trends between faces are barely tested. No measured case had a halogen, a precursor or a large ligand, or was on Mo or a silicide. That check is of clean faces. Among spectators only two values were checked, water's binding among O on Ru and CO's barrier to burning among O on Rh (with 0.44 of a layer, against the measured 0.5), and the mean absolute error was 0.18 eV (20% of the mean size) in rev-vdW-DF2, 0.33 (37%) in r²SCAN+rVV10, 0.18 (21%) in optB88-vdW and 0.27 (30%) in RPBE. These are too few for a pass."], "members": [{"member": "none", "rev-vdW-DF2": -1.77, "r²SCAN+rVV10": -2.15, "optB88-vdW": -1.68, "RPBE": -1.09}, {"member": "I*, 3 in the cell, or 3.2 a nm²", "note": "The Al–I distance is already 3.40 Å in the minimum before this saddle, which is past what counts as a bond. Its own record lists doubts.", "rev-vdW-DF2": -1.32, "r²SCAN+rVV10": -1.53, "optB88-vdW": -1.29, "RPBE": -0.32}], "agreement": {"margin": 0.05, "all methods but RPBE": {"on_each_member's_sign": {"agree": 2, "disagree": 0}, "on_each_pair's_order": {"agree": 1, "disagree": 0}}, "all methods": {"on_each_member's_sign": {"agree": 2, "disagree": 0}, "on_each_pair's_order": {"agree": 1, "disagree": 0}}, "r²SCAN+rVV10 against rev-vdW-DF2": {"on_each_member's_sign": {"agree": 2, "disagree": 0}, "on_each_pair's_order": {"agree": 1, "disagree": 0}, "mean_difference": -0.295, "mean_absolute_difference_as_percent_of_the_mean_size": 19.1, "mean_absolute_difference_in_changes_between_members_as_percent_of_their_mean_size": 37.8}, "optB88-vdW against rev-vdW-DF2": {"on_each_member's_sign": {"agree": 2, "disagree": 0}, "on_each_pair's_order": {"agree": 1, "disagree": 0}, "mean_difference": 0.06, "mean_absolute_difference_as_percent_of_the_mean_size": 3.9, "mean_absolute_difference_in_changes_between_members_as_percent_of_their_mean_size": 13.3}, "RPBE against rev-vdW-DF2": {"on_each_member's_sign": {"agree": 2, "disagree": 0}, "on_each_pair's_order": {"agree": 1, "disagree": 0}, "mean_difference": 0.84, "mean_absolute_difference_as_percent_of_the_mean_size": 54.4, "mean_absolute_difference_in_changes_between_members_as_percent_of_their_mean_size": 71.1}}}]}